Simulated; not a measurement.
{"formula": "Pb3Se2S", "space_group": "Immm", "property": "refractive index and optical absorption", "method": {"name": "r²SCAN with spin–orbit coupling, by independent particles, with the shift that would give HSE06's gap without the coupling, and without excitons, local fields or phonons", "program": "dft"}, "notes": ["Optical spectrum by independent particles, in the DFT code with r²SCAN and spin–orbit coupling, on the structure that r²SCAN+rVV10 relaxed, without excitons, local fields or phonons. Each transition is smeared by 0.1 eV, which limits how well an onset is placed.", "The remaining notes are on the crystal's structure and ground state.", "Without spin–orbit coupling, the gap in r²SCAN+rVV10 of a compound of Pb, Bi or Po can be far wider than the real one, as it is in PbTe and Bi₂Te₃.", "With spin–orbit coupling a gap in r²SCAN+rVV10 is usually too narrow, so it needn't be nearer the real one than the gap without."], "caution": "Some of these results are doubtful; see the notes after them.", "values": {"refractive_index_at_589_nm": null, "onset_of_direct_absorption_at_1_per_μm_eV": null}, "structure": {"cell": {"a": 4.293, "b": 6.08, "c": 12.887}, "sites": [["Pb", "2a", 0, 0, 0], ["Pb", "4i", 0, 0, 0.3395], ["Se", "4j", 0.5, 0, 0.1686], ["S", "2d", 0.5, 0, 0.5]], "relaxed_in": "r²SCAN+rVV10", "starting_structure": "a calculated one from the Alexandria database"}, "ground_state": {"method": "r²SCAN+rVV10", "program": "dft", "energy_above_hull_meV_per_atom": 6, "magnetic_order": "none"}, "notes_on_the_results": {"notes": ["Since the unshifted direct gap with the coupling is so narrow, none of the figures in these notes is given as a value.", "Every transition is moved up by 0.13 eV, which without the coupling would make the least direct gap 0.74 eV, as in HSE06. The coupling narrows r²SCAN's least direct gap by 0.53 eV, to 0.07 eV, which the shift makes 0.21 eV. It narrows r²SCAN's band gap by 0.53 eV, and the same change turns the 0.73 eV in HSE06 into 0.21 eV.", "Averaged over polarisations, absorption reaches 1 per μm (10⁴ cm⁻¹) at 0.24 eV, which is 0.03 eV above the band gap of 0.21 eV, and 10 per μm at 1.03 eV. At 589 nm (2.10 eV) it is 35 per μm.", "Up to 7 eV, the mean ε₂, smoothed by 0.1 eV, has peaks of 5.6 at 0.3 eV and 34 at 2.9 eV.", "With the ions held, the mean permittivity is 25.29 in the static limit, for a long-wave index of 5.03 and a birefringence of 0.039. At 589 nm the mean refractive index is 5.04 (5.06 along a, 4.94 along b and 5.11 along c), with a birefringence of 0.176. That photon's energy lies above the direct gap, so the index there is the real part of a complex one, and can change fast with the wavelength. The mean index rises by 0.4602 from 656 to 486 nm, for an Abbe number of 8.8, which doesn't count, since the crystal absorbs at or near those wavelengths.", "Sunlight (AM1.5G) offers 69.0 mA/cm² above the band gap of 0.21 eV, of which a film 500 nm thick on a mirror, with no reflection at its front, absorbs 68.0. With only the radiative loss of a perfect absorber with that gap, the film's efficiency would be 1.6%.", "Without the coupling, by the same functional and shift, absorption would reach 1 per μm at 0.93 eV, which is 0.20 eV above its band gap of 0.73 eV; at 589 nm the absorption would be 20 per μm and the index 5.12; the film's efficiency would be 20.7%.", "The shift exceeds the unshifted direct gap with the coupling, so the strength of the absorption near the edge is uncertain. With the coupling the unshifted direct gap is under 0.15 eV. In this sum one k-point at so narrow a gap stands for its whole cell of the mesh, or is missed, so the absorption near the edge and the permittivity can be out several times over."], "on_the_method": {"known_error": "Our tests don't cover a spectrum that fails its checks."}}, "run_times": {"this_property": ["r²SCAN single point, 2 runs (6 atoms): 8 s (72 k-points) and 13 s (240 k-points) on 4 vCPUs (Intel Xeon).", "r²SCAN single point with band energies, 2 runs (6 atoms, 135 k-points): 13 s (bands at 31 k-points) and 29 s (bands at 137 k-points) on 4 vCPUs (Intel Xeon).", "HSE06 single point with band energies (6 atoms, 135 k-points, bands at 6 k-points): 33 s on 16 vCPUs (Intel Xeon).", "r²SCAN+SOC single point with band energies (6 atoms, 120 k-points, with a search for the band edges over many further k-points): 8 s on 16 vCPUs (Intel Xeon).", "r²SCAN+SOC ground state and band symmetries (6 atoms, 6×6×6 k-mesh): 34 s on 16 vCPUs (Intel Xeon).", "r²SCAN+SOC single point with independent-particle optics (6 atoms, 243 k-points, 6,561-point k-mesh for the optics, 142 bands): 6.7 min on 16 vCPUs (Intel Xeon).", "r²SCAN single point with independent-particle optics (6 atoms, 243 k-points, 6,561-point k-mesh for the optics, 71 bands): 69 s on 16 vCPUs (Intel Xeon).", "r²SCAN single point with independent-particle optics (6 atoms, 192 k-points, 96-point k-mesh for the optics, 71 bands, k·p interpolation between the k-points): 35 s on 4 vCPUs (Intel Xeon).", "Together these used 2.5 vCPU-hours."]}}